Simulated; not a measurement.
{"formula": "TiNiPd3", "space_group": "C2/m", "property": "orbital make-up of the electronic states", "method": {"name": "r²SCAN, with Löwdin's projections of the states", "program": "our DFT code", "known_error": "In our tests on 61 crystals, our DFT code and VASP agreed within 0.05 eV on a centre and 1 point on a share nine times in ten, but another choice of orbitals often changes a share by 10 to 60% of itself, and typically moves a centre by 0.1 eV, or by 0.3 for an early metal's d and 0.7 for a metal's p."}, "notes": ["Our DFT code projects the states on free atoms' orbitals, made orthogonal by Löwdin's method, and our own script averages over energy, so counts and shares are approximate.", "A shell's centre is the mean energy of the middle 80% of its filled states, over all its element's atoms, and its marks are the means around their 10% and 90% points. Its count includes its share of the bonds, so a formally empty shell has one too.", "Energies are from the Fermi level, and states are counted down to −12 eV, or −17 for Ti 3d. A shell may have gaps between its marks, so its centre is a mean and needn't be a level. Weight in a distant band can pull a mark far out, and the centre too.", "Densities of states are of both spins, and are converged to about 5%, except beside narrow peaks and in dips. Those at the Fermi level are averaged over about 0.1 eV, so beside a steep edge they take in its tail.", "The rest of the states lies in shells that aren't named, such as most elements' outer s, or in no orbital, as between the atoms. Most metals' empty p shells aren't projected on, so their neighbours' counts and shares take in part of that weight."], "structure": {"cell": {"a": 14.033, "b": 3.716, "c": 5.512, "beta": 102.04}, "sites": [["Ti", "4i", 0.1123, 0, 0.0375], ["Ni", "4i", 0.2971, 0, 0.1446], ["Pd", "4i", 0.1047, 0, 0.561], ["Pd", "4i", 0.3012, 0, 0.6696], ["Pd", "4i", 0.4981, 0, 0.2414]], "relaxed_in": "r²SCAN", "starting_structure": "a calculated one from the Alexandria database"}, "values": {"filled_shells": {"Ti 3d": {"electrons_per_atom": 2.7, "centre_eV": -2.52, "lower_mark_eV": -4.8, "upper_mark_eV": -0.4}, "Ni 3d": {"electrons_per_atom": 8.9, "centre_eV": -1.58, "lower_mark_eV": -3.5, "upper_mark_eV": -0.5}, "Pd 4d": {"electrons_per_atom": 9.3, "centre_eV": -3.2, "lower_mark_eV": -5.0, "upper_mark_eV": -1.1}}, "states_at_the_fermi_level_per_eV_per_atom": 0.54, "mean_states_per_eV_per_atom_in_ranges_from_the_fermi_level": {"−1.5 to 0 eV": 1.38, "−0.3 to 0 eV": 0.83, "0 to 0.3 eV": 0.43, "0 to 1.5 eV": 0.76}, "shares_at_the_fermi_level_percent": {"Pd 4d": 35, "Ni 3d": 22, "Ti 3d": 21, "the rest": 22}, "states_at_the_fermi_level_per_eV_per_atom_of_its_element": {"Ti 3d": 0.58, "Ni 3d": 0.59, "Pd 4d": 0.32}}, "ground_state": {"method": "r²SCAN", "program": "our DFT code", "energy_above_hull_meV_per_atom": 97, "magnetic_order": "none"}, "notes_on_the_results": {"notes": ["Within 1.5 eV of the Fermi level the density of states, per eV and atom and averaged over about 0.1 eV, is highest (2.12) at the lower end of that range. Within 1.5 eV of the Fermi level it is lowest (0.40) at +0.25 eV."]}, "run_times": {"this_property": ["Our DFT code, r²SCAN single point with density of states (10 atoms, 700 k-points, 3,888-point k-mesh for the density of states): 44 s on 16 vCPUs (AMD EPYC)."]}}